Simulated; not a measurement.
{"series": "On SrF₂(111), one Sr atom takes one C₂H₅ after another", "what_changes": "their number", "about": "These values are gathered from the members' own records, and the series may have further members that aren't given here. A pair of members is compared in the methods that have both. The methods disagree on it if two put it in opposite orders, each by more than any stated margin, and it's otherwise too close to tell if one is within that margin. Signs are counted likewise. A percentage is null where the mean size is within the margin. Agreement between methods doesn't show that they're right.", "quantities": [{"quantity": "the energy to take up the last ligand from its acid, in eV", "methods_and_checks": ["A model of a step in thermal atomic layer etching. Materials and reagents are varied systematically, so this pair needn't be a known or workable etch. Each value is the energy of its equation's right side less the left, so a large positive one is a very unfavourable step. What isn't in square brackets is a gas. Each gas is the one written molecule, though some would condense or form dimers, as those of Al and Ga do strongly. Plane-wave PAW DFT, with no zero-point terms. Learned potentials proposed the structures, r²SCAN+rVV10 converged them, and any other method is a single point on those. RPBE has no dispersion term, so can put a state that dispersion binds, as it does a large adsorbed molecule, far too high. This sort missed our check against the temperatures at which chlorosilanes and TiCl₄ begin to etch fluoride powders, which tests only an order. Over 17 cases, the energy of an atom's whole removal from one flat face in r²SCAN+rVV10 put 28 of 38 like pairs (74%) in the measured order, where the mark was 75% and chance gives 50%. Those cases rest on seven slabs, and no other ligand or sort of surface was tested. With two or more ligands on the atom, one search alone can miss a far lower form. "], "members": [{"member": "1", "note": "[surface] + C₂H₆ → [Sr with 1 C₂H₅] + HF.", "r²SCAN+rVV10": 3.31, "HSE06-D3(BJ)": 3.16, "rev-vdW-DF2": 3.28, "RPBE": 3.54, "ωB97M-V": 3.25}, {"member": "2", "note": "[Sr with 1 C₂H₅] + C₂H₆ → [Sr with 2 C₂H₅] + HF. With 2 C₂H₅, a form with a ligand on a neighbouring atom may lie lower.", "r²SCAN+rVV10": 3.31, "HSE06-D3(BJ)": 3.15, "rev-vdW-DF2": 3.27, "RPBE": 3.59, "ωB97M-V": 3.24}], "agreement": {"margin": 0.03, "all methods but RPBE": {"on_each_member's_sign": {"agree": 2, "disagree": 0}, "on_each_pair's_order": {"agree": 0, "disagree": 0, "too_close_to_tell": 1}}, "all methods": {"on_each_member's_sign": {"agree": 2, "disagree": 0}, "on_each_pair's_order": {"agree": 0, "disagree": 0, "too_close_to_tell": 1}}, "HSE06-D3(BJ) against r²SCAN+rVV10": {"on_each_member's_sign": {"agree": 2, "disagree": 0}, "on_each_pair's_order": {"agree": 0, "disagree": 0, "too_close_to_tell": 1}, "mean_difference": -0.155, "mean_absolute_difference_as_percent_of_the_mean_size": 4.7, "mean_absolute_difference_in_changes_between_members_as_percent_of_their_mean_size": null}, "rev-vdW-DF2 against r²SCAN+rVV10": {"on_each_member's_sign": {"agree": 2, "disagree": 0}, "on_each_pair's_order": {"agree": 0, "disagree": 0, "too_close_to_tell": 1}, "mean_difference": -0.035, "mean_absolute_difference_as_percent_of_the_mean_size": 1.1, "mean_absolute_difference_in_changes_between_members_as_percent_of_their_mean_size": null}, "ωB97M-V against r²SCAN+rVV10": {"on_each_member's_sign": {"agree": 2, "disagree": 0}, "on_each_pair's_order": {"agree": 0, "disagree": 0, "too_close_to_tell": 1}, "mean_difference": -0.065, "mean_absolute_difference_as_percent_of_the_mean_size": 2.0, "mean_absolute_difference_in_changes_between_members_as_percent_of_their_mean_size": null}, "RPBE against r²SCAN+rVV10": {"on_each_member's_sign": {"agree": 2, "disagree": 0}, "on_each_pair's_order": {"agree": 0, "disagree": 0, "too_close_to_tell": 1}, "mean_difference": 0.255, "mean_absolute_difference_as_percent_of_the_mean_size": 7.7, "mean_absolute_difference_in_changes_between_members_as_percent_of_their_mean_size": null}}}, {"quantity": "the energy for the atom to leave with its ligands, in eV", "methods_and_checks": ["A model of a step in thermal atomic layer etching. Materials and reagents are varied systematically, so this pair needn't be a known or workable etch. Each value is the energy of its equation's right side less the left, so a large positive one is a very unfavourable step. What isn't in square brackets is a gas. Each gas is the one written molecule, though some would condense or form dimers, as those of Al and Ga do strongly. Plane-wave PAW DFT, with no zero-point terms. Learned potentials proposed the structures, r²SCAN+rVV10 converged them, and any other method is a single point on those. RPBE has no dispersion term, so can put a state that dispersion binds, as it does a large adsorbed molecule, far too high. This sort missed our check against the temperatures at which chlorosilanes and TiCl₄ begin to etch fluoride powders, which tests only an order. Over 17 cases, the energy of an atom's whole removal from one flat face in r²SCAN+rVV10 put 28 of 38 like pairs (74%) in the measured order, where the mark was 75% and chance gives 50%. Those cases rest on seven slabs, and no other ligand or sort of surface was tested. With two or more ligands on the atom, one search alone can miss a far lower form. "], "members": [{"member": "1", "note": "[Sr with 1 C₂H₅] → [vacancy] + SrF(C₂H₅).", "r²SCAN+rVV10": 6.38, "HSE06-D3(BJ)": 6.3, "rev-vdW-DF2": 5.78, "RPBE": 4.37, "ωB97M-V": 6.49}, {"member": "2", "note": "[Sr with 2 C₂H₅] → [vacancy] + Sr(C₂H₅)₂. With 2 C₂H₅, a form with a ligand on a neighbouring atom may lie lower.", "r²SCAN+rVV10": 5.97, "HSE06-D3(BJ)": 5.97, "rev-vdW-DF2": 5.35, "RPBE": 3.68, "ωB97M-V": 6.15}], "agreement": {"margin": 0.03, "all methods but RPBE": {"on_each_member's_sign": {"agree": 2, "disagree": 0}, "on_each_pair's_order": {"agree": 1, "disagree": 0}}, "all methods": {"on_each_member's_sign": {"agree": 2, "disagree": 0}, "on_each_pair's_order": {"agree": 1, "disagree": 0}}, "HSE06-D3(BJ) against r²SCAN+rVV10": {"on_each_member's_sign": {"agree": 2, "disagree": 0}, "on_each_pair's_order": {"agree": 1, "disagree": 0}, "mean_difference": -0.04, "mean_absolute_difference_as_percent_of_the_mean_size": 0.6, "mean_absolute_difference_in_changes_between_members_as_percent_of_their_mean_size": 19.5}, "rev-vdW-DF2 against r²SCAN+rVV10": {"on_each_member's_sign": {"agree": 2, "disagree": 0}, "on_each_pair's_order": {"agree": 1, "disagree": 0}, "mean_difference": -0.61, "mean_absolute_difference_as_percent_of_the_mean_size": 9.9, "mean_absolute_difference_in_changes_between_members_as_percent_of_their_mean_size": 4.9}, "ωB97M-V against r²SCAN+rVV10": {"on_each_member's_sign": {"agree": 2, "disagree": 0}, "on_each_pair's_order": {"agree": 1, "disagree": 0}, "mean_difference": 0.145, "mean_absolute_difference_as_percent_of_the_mean_size": 2.3, "mean_absolute_difference_in_changes_between_members_as_percent_of_their_mean_size": 17.1}, "RPBE against r²SCAN+rVV10": {"on_each_member's_sign": {"agree": 2, "disagree": 0}, "on_each_pair's_order": {"agree": 1, "disagree": 0}, "mean_difference": -2.15, "mean_absolute_difference_as_percent_of_the_mean_size": 34.8, "mean_absolute_difference_in_changes_between_members_as_percent_of_their_mean_size": 68.3}}}, {"quantity": "the energy of the whole removal from this site, in eV", "methods_and_checks": ["A model of a step in thermal atomic layer etching. Materials and reagents are varied systematically, so this pair needn't be a known or workable etch. Each value is the energy of its equation's right side less the left, so a large positive one is a very unfavourable step. What isn't in square brackets is a gas. Each gas is the one written molecule, though some would condense or form dimers, as those of Al and Ga do strongly. Plane-wave PAW DFT, with no zero-point terms. Learned potentials proposed the structures, r²SCAN+rVV10 converged them, and any other method is a single point on those. RPBE has no dispersion term, so can put a state that dispersion binds, as it does a large adsorbed molecule, far too high. This sort missed our check against the temperatures at which chlorosilanes and TiCl₄ begin to etch fluoride powders, which tests only an order. Over 17 cases, the energy of an atom's whole removal from one flat face in r²SCAN+rVV10 put 28 of 38 like pairs (74%) in the measured order, where the mark was 75% and chance gives 50%. Those cases rest on seven slabs, and no other ligand or sort of surface was tested. With two or more ligands on the atom, one search alone can miss a far lower form. "], "members": [{"member": "1", "note": "[surface] + C₂H₆ → [vacancy] + SrF(C₂H₅) + HF.", "r²SCAN+rVV10": 9.69, "HSE06-D3(BJ)": 9.46, "rev-vdW-DF2": 9.05, "RPBE": 7.91, "ωB97M-V": 9.75}, {"member": "2", "note": "[surface] + 2 C₂H₆ → [vacancy] + Sr(C₂H₅)₂ + 2 HF.", "r²SCAN+rVV10": 12.59, "HSE06-D3(BJ)": 12.28, "rev-vdW-DF2": 11.89, "RPBE": 10.81, "ωB97M-V": 12.64}], "agreement": {"margin": 0.03, "all methods but RPBE": {"on_each_member's_sign": {"agree": 2, "disagree": 0}, "on_each_pair's_order": {"agree": 1, "disagree": 0}}, "all methods": {"on_each_member's_sign": {"agree": 2, "disagree": 0}, "on_each_pair's_order": {"agree": 1, "disagree": 0}}, "HSE06-D3(BJ) against r²SCAN+rVV10": {"on_each_member's_sign": {"agree": 2, "disagree": 0}, "on_each_pair's_order": {"agree": 1, "disagree": 0}, "mean_difference": -0.27, "mean_absolute_difference_as_percent_of_the_mean_size": 2.4, "mean_absolute_difference_in_changes_between_members_as_percent_of_their_mean_size": 2.8}, "rev-vdW-DF2 against r²SCAN+rVV10": {"on_each_member's_sign": {"agree": 2, "disagree": 0}, "on_each_pair's_order": {"agree": 1, "disagree": 0}, "mean_difference": -0.67, "mean_absolute_difference_as_percent_of_the_mean_size": 6.0, "mean_absolute_difference_in_changes_between_members_as_percent_of_their_mean_size": 2.1}, "ωB97M-V against r²SCAN+rVV10": {"on_each_member's_sign": {"agree": 2, "disagree": 0}, "on_each_pair's_order": {"agree": 1, "disagree": 0}, "mean_difference": 0.055, "mean_absolute_difference_as_percent_of_the_mean_size": 0.5, "mean_absolute_difference_in_changes_between_members_as_percent_of_their_mean_size": 0.3}, "RPBE against r²SCAN+rVV10": {"on_each_member's_sign": {"agree": 2, "disagree": 0}, "on_each_pair's_order": {"agree": 1, "disagree": 0}, "mean_difference": -1.78, "mean_absolute_difference_as_percent_of_the_mean_size": 16.0, "mean_absolute_difference_in_changes_between_members_as_percent_of_their_mean_size": 0.0}}}, {"quantity": "the energy of the whole removal from the bulk crystal, in eV", "methods_and_checks": ["A model of a step in thermal atomic layer etching. Materials and reagents are varied systematically, so this pair needn't be a known or workable etch. Each value is the energy of its equation's right side less the left, so a large positive one is a very unfavourable step. What isn't in square brackets is a gas. Each gas is the one written molecule, though some would condense or form dimers, as those of Al and Ga do strongly. Plane-wave PAW DFT, with no zero-point terms. Learned potentials proposed the structures, r²SCAN+rVV10 converged them, and any other method is a single point on those. RPBE has no dispersion term, so can put a state that dispersion binds, as it does a large adsorbed molecule, far too high. This sort missed our check against the temperatures at which chlorosilanes and TiCl₄ begin to etch fluoride powders, which tests only an order. Over 17 cases, the energy of an atom's whole removal from one flat face in r²SCAN+rVV10 put 28 of 38 like pairs (74%) in the measured order, where the mark was 75% and chance gives 50%. Those cases rest on seven slabs, and no other ligand or sort of surface was tested. With two or more ligands on the atom, one search alone can miss a far lower form. "], "members": [{"member": "1", "note": "[Sr's share of the crystal] + C₂H₆ → SrF(C₂H₅) + HF.", "r²SCAN+rVV10": 7.54, "HSE06-D3(BJ)": 7.4, "rev-vdW-DF2": 7.03, "RPBE": 6.15, "ωB97M-V": 7.51}, {"member": "2", "note": "[Sr's share of the crystal] + 2 C₂H₆ → Sr(C₂H₅)₂ + 2 HF.", "r²SCAN+rVV10": 10.43, "HSE06-D3(BJ)": 10.21, "rev-vdW-DF2": 9.87, "RPBE": 9.05, "ωB97M-V": 10.4}], "agreement": {"margin": 0.03, "all methods but RPBE": {"on_each_member's_sign": {"agree": 2, "disagree": 0}, "on_each_pair's_order": {"agree": 1, "disagree": 0}}, "all methods": {"on_each_member's_sign": {"agree": 2, "disagree": 0}, "on_each_pair's_order": {"agree": 1, "disagree": 0}}, "HSE06-D3(BJ) against r²SCAN+rVV10": {"on_each_member's_sign": {"agree": 2, "disagree": 0}, "on_each_pair's_order": {"agree": 1, "disagree": 0}, "mean_difference": -0.18, "mean_absolute_difference_as_percent_of_the_mean_size": 2.0, "mean_absolute_difference_in_changes_between_members_as_percent_of_their_mean_size": 2.8}, "rev-vdW-DF2 against r²SCAN+rVV10": {"on_each_member's_sign": {"agree": 2, "disagree": 0}, "on_each_pair's_order": {"agree": 1, "disagree": 0}, "mean_difference": -0.535, "mean_absolute_difference_as_percent_of_the_mean_size": 6.0, "mean_absolute_difference_in_changes_between_members_as_percent_of_their_mean_size": 1.7}, "ωB97M-V against r²SCAN+rVV10": {"on_each_member's_sign": {"agree": 2, "disagree": 0}, "on_each_pair's_order": {"agree": 1, "disagree": 0}, "mean_difference": -0.03, "mean_absolute_difference_as_percent_of_the_mean_size": 0.3, "mean_absolute_difference_in_changes_between_members_as_percent_of_their_mean_size": 0.0}, "RPBE against r²SCAN+rVV10": {"on_each_member's_sign": {"agree": 2, "disagree": 0}, "on_each_pair's_order": {"agree": 1, "disagree": 0}, "mean_difference": -1.38, "mean_absolute_difference_as_percent_of_the_mean_size": 15.4, "mean_absolute_difference_in_changes_between_members_as_percent_of_their_mean_size": 0.3}}}, {"quantity": "the energy to take up the last ligand from another reagent, in eV", "methods_and_checks": ["A model of a step in thermal atomic layer etching. Materials and reagents are varied systematically, so this pair needn't be a known or workable etch. Each value is the energy of its equation's right side less the left, so a large positive one is a very unfavourable step. What isn't in square brackets is a gas. Each gas is the one written molecule, though some would condense or form dimers, as those of Al and Ga do strongly. Plane-wave PAW DFT, with no zero-point terms. Learned potentials proposed the structures, r²SCAN+rVV10 converged them, and any other method is a single point on those. RPBE has no dispersion term, so can put a state that dispersion binds, as it does a large adsorbed molecule, far too high. This sort missed our check against the temperatures at which chlorosilanes and TiCl₄ begin to etch fluoride powders, which tests only an order. Over 17 cases, the energy of an atom's whole removal from one flat face in r²SCAN+rVV10 put 28 of 38 like pairs (74%) in the measured order, where the mark was 75% and chance gives 50%. Those cases rest on seven slabs, and no other ligand or sort of surface was tested. With two or more ligands on the atom, one search alone can miss a far lower form. "], "members": [{"member": "1", "note": "[surface] + Zn(C₂H₅)₂ → [Sr with 1 C₂H₅] + ZnF(C₂H₅).", "r²SCAN+rVV10": 1.99, "HSE06-D3(BJ)": 1.94, "rev-vdW-DF2": 2.01, "RPBE": 2.26, "ωB97M-V": 1.99}, {"member": "2", "note": "[Sr with 1 C₂H₅] + Zn(C₂H₅)₂ → [Sr with 2 C₂H₅] + ZnF(C₂H₅). With 2 C₂H₅, a form with a ligand on a neighbouring atom may lie lower.", "r²SCAN+rVV10": 1.99, "HSE06-D3(BJ)": 1.93, "rev-vdW-DF2": 2.0, "RPBE": 2.31, "ωB97M-V": 1.97}], "agreement": {"margin": 0.03, "all methods but RPBE": {"on_each_member's_sign": {"agree": 2, "disagree": 0}, "on_each_pair's_order": {"agree": 0, "disagree": 0, "too_close_to_tell": 1}}, "all methods": {"on_each_member's_sign": {"agree": 2, "disagree": 0}, "on_each_pair's_order": {"agree": 0, "disagree": 0, "too_close_to_tell": 1}}, "HSE06-D3(BJ) against r²SCAN+rVV10": {"on_each_member's_sign": {"agree": 2, "disagree": 0}, "on_each_pair's_order": {"agree": 0, "disagree": 0, "too_close_to_tell": 1}, "mean_difference": -0.055, "mean_absolute_difference_as_percent_of_the_mean_size": 2.8, "mean_absolute_difference_in_changes_between_members_as_percent_of_their_mean_size": null}, "rev-vdW-DF2 against r²SCAN+rVV10": {"on_each_member's_sign": {"agree": 2, "disagree": 0}, "on_each_pair's_order": {"agree": 0, "disagree": 0, "too_close_to_tell": 1}, "mean_difference": 0.015, "mean_absolute_difference_as_percent_of_the_mean_size": 0.8, "mean_absolute_difference_in_changes_between_members_as_percent_of_their_mean_size": null}, "ωB97M-V against r²SCAN+rVV10": {"on_each_member's_sign": {"agree": 2, "disagree": 0}, "on_each_pair's_order": {"agree": 0, "disagree": 0, "too_close_to_tell": 1}, "mean_difference": -0.01, "mean_absolute_difference_as_percent_of_the_mean_size": 0.5, "mean_absolute_difference_in_changes_between_members_as_percent_of_their_mean_size": null}, "RPBE against r²SCAN+rVV10": {"on_each_member's_sign": {"agree": 2, "disagree": 0}, "on_each_pair's_order": {"agree": 0, "disagree": 0, "too_close_to_tell": 1}, "mean_difference": 0.295, "mean_absolute_difference_as_percent_of_the_mean_size": 14.8, "mean_absolute_difference_in_changes_between_members_as_percent_of_their_mean_size": null}}}, {"quantity": "the energy of the whole removal from this site by that reagent, in eV", "methods_and_checks": ["A model of a step in thermal atomic layer etching. Materials and reagents are varied systematically, so this pair needn't be a known or workable etch. Each value is the energy of its equation's right side less the left, so a large positive one is a very unfavourable step. What isn't in square brackets is a gas. Each gas is the one written molecule, though some would condense or form dimers, as those of Al and Ga do strongly. Plane-wave PAW DFT, with no zero-point terms. Learned potentials proposed the structures, r²SCAN+rVV10 converged them, and any other method is a single point on those. RPBE has no dispersion term, so can put a state that dispersion binds, as it does a large adsorbed molecule, far too high. This sort missed our check against the temperatures at which chlorosilanes and TiCl₄ begin to etch fluoride powders, which tests only an order. Over 17 cases, the energy of an atom's whole removal from one flat face in r²SCAN+rVV10 put 28 of 38 like pairs (74%) in the measured order, where the mark was 75% and chance gives 50%. Those cases rest on seven slabs, and no other ligand or sort of surface was tested. With two or more ligands on the atom, one search alone can miss a far lower form. "], "members": [{"member": "1", "note": "[surface] + Zn(C₂H₅)₂ → [vacancy] + SrF(C₂H₅) + ZnF(C₂H₅).", "r²SCAN+rVV10": 8.38, "HSE06-D3(BJ)": 8.25, "rev-vdW-DF2": 7.79, "RPBE": 6.63, "ωB97M-V": 8.49}, {"member": "2", "note": "[surface] + 2 Zn(C₂H₅)₂ → [vacancy] + Sr(C₂H₅)₂ + 2 ZnF(C₂H₅).", "r²SCAN+rVV10": 9.95, "HSE06-D3(BJ)": 9.85, "rev-vdW-DF2": 9.36, "RPBE": 8.25, "ωB97M-V": 10.11}], "agreement": {"margin": 0.03, "all methods but RPBE": {"on_each_member's_sign": {"agree": 2, "disagree": 0}, "on_each_pair's_order": {"agree": 1, "disagree": 0}}, "all methods": {"on_each_member's_sign": {"agree": 2, "disagree": 0}, "on_each_pair's_order": {"agree": 1, "disagree": 0}}, "HSE06-D3(BJ) against r²SCAN+rVV10": {"on_each_member's_sign": {"agree": 2, "disagree": 0}, "on_each_pair's_order": {"agree": 1, "disagree": 0}, "mean_difference": -0.115, "mean_absolute_difference_as_percent_of_the_mean_size": 1.3, "mean_absolute_difference_in_changes_between_members_as_percent_of_their_mean_size": 1.9}, "rev-vdW-DF2 against r²SCAN+rVV10": {"on_each_member's_sign": {"agree": 2, "disagree": 0}, "on_each_pair's_order": {"agree": 1, "disagree": 0}, "mean_difference": -0.59, "mean_absolute_difference_as_percent_of_the_mean_size": 6.4, "mean_absolute_difference_in_changes_between_members_as_percent_of_their_mean_size": 0.0}, "ωB97M-V against r²SCAN+rVV10": {"on_each_member's_sign": {"agree": 2, "disagree": 0}, "on_each_pair's_order": {"agree": 1, "disagree": 0}, "mean_difference": 0.135, "mean_absolute_difference_as_percent_of_the_mean_size": 1.5, "mean_absolute_difference_in_changes_between_members_as_percent_of_their_mean_size": 3.2}, "RPBE against r²SCAN+rVV10": {"on_each_member's_sign": {"agree": 2, "disagree": 0}, "on_each_pair's_order": {"agree": 1, "disagree": 0}, "mean_difference": -1.73, "mean_absolute_difference_as_percent_of_the_mean_size": 18.8, "mean_absolute_difference_in_changes_between_members_as_percent_of_their_mean_size": 3.2}}}]}